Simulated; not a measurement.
{"formula": "WCoPt6", "space_group": "C2/m", "property": "magnetic moments under pressure", "method": {"name": "r²SCAN, from cells of slightly less and more volume with the shape and atoms relaxed, at 0 K", "program": "dft", "known_error": "In our tests of r²SCAN on three strongly magnetic metals, the net moment's fall with pressure was within 12% of the measured one in two of them, but three times too small in YFe₂, and in 29 crystals whose d ln m/d ln V was 1 or more, another meta-GGA found no magnetic order in half, and typically differed by a factor of two in the rest."}, "notes": ["The values leave out spin–orbit coupling.", "The remaining notes are on the crystal's structure and ground state.", "r²SCAN puts the magnetic metals Cr, Fe and Co too low in energy beside many of their compounds, so one that has been made can seem unstable, most of all where that element is among its competing phases.", "r²SCAN can give a metal moments that are too large, or that the real one lacks, and can choose the wrong order."], "structure": {"cell": {"a": 8.827, "b": 3.877, "c": 7.747, "beta": 116.08}, "sites": [["W", "2a", 0, 0, 0], ["Co", "2c", 0, 0, 0.5], ["Pt", "4i", 0.2498, 0, 0.3762], ["Pt", "4i", 0.25, 0, 0.8748], ["Pt", "4i", 0.4983, 0, 0.7526]], "relaxed_in": "r²SCAN", "starting_structure": "a calculated one from the Alexandria database"}, "values": {"log_moment_slope_with_log_volume": 0.47, "hydrostatic_bulk_modulus_GPa": 266}, "ground_state": {"method": "r²SCAN", "program": "dft", "energy_above_hull_meV_per_atom": 15, "magnetic_order": "ferromagnetic"}, "notes_on_the_results": {"notes": ["With 2% less and more volume (steps of 0.02 in ln V), and the shape and atoms relaxed, in the same magnetic order, the pressure changes by +5.60 and −5.04 GPa, which is a bulk modulus of 266 GPa. Each 1% of volume changes a by 0.36%, b by 0.30% and c by 0.35%, and the angles too.", "The integral of the spin density's size, which is 0.37 μB per atom, changes by −1.00% when squeezed and by +0.87% when stretched, so d ln m/d ln V is 0.47. The net moment changes by −0.031 and +0.028 μB per formula unit."]}, "run_times": {"this_property": ["r²SCAN relaxation in a fixed cell, 9 runs (8 atoms, 810 k-points, spin-polarised): from 23 s (2 steps) to 2.2 min (4 steps) on 16 vCPUs, summing to 8.9 min."]}}